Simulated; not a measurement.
{"formula": "CoP", "space_group": "Pnma", "property": "relaxed structure and ground state", "method": {"name": "r²SCAN+D4", "program": "dft", "in_general": "The crystal is relaxed with density functional theory in a plane-wave PAW code, using r²SCAN+D4, with spin. That is r²SCAN, a meta-GGA functional, with the D4 correction for dispersion forces. DFT starts from a learned potential's guess (PET-MAD or PET-OMat) where that lies near the starting structure, and from the starting structure too where the guess goes far. A few collinear magnetic orders are tried wherever a moment survives, and the relaxation keeps the starting symmetry unless such an order lowers it. All this is at 0 K, for perfectly ordered crystals, without zero-point energy, spin–orbit coupling or a Hubbard U. D4 adds an attraction between pairs of atoms, whose strength goes by their elements, their numbers of neighbours and their estimated charges, and a term for triples. For many elements the pairs' strength can change abruptly with the number of neighbours, which put steps of up to 40 meV per atom in the energies of their measured crystals as we scaled the cells. Such steps turned up with Be, Na, Mg, K, Ca, Cr, Mn, Fe, Co, Ni, Rb, Sr, Tc, Ru, Pd, In, Sn, Cs, Ba, Eu, Re, Os, Tl and Pb, though seldom with some of them. Smaller ones, of up to about 7 meV per atom, also turned up with some of the other elements, most often Mo and W.", "caveats": ["In our tests, without D4, r²SCAN made most magnetic metals' net moments too large, a few by over half. A weak moment can be several times too large, and even a large one may not be real.", "r²SCAN puts the magnetic metals Cr, Fe and Co too low in energy beside many of their compounds, so one that has been made can seem unstable, most of all where that element is among its competing phases. In our tests, the formation energies of CoSb, Co₂P, Zr₂Co, HfCo₂, FeGe, FeSi and Cr₃Si lay about 0.1 to 0.2 eV per atom above measured ones, but those of Pt's alloys with Cr or Fe (CrPt₃, FePt, FePt₃ and Fe₃Pt) lay about as far below."]}, "notes": ["r²SCAN puts the magnetic metals Cr, Fe and Co too low in energy beside many of their compounds, so one that has been made can seem unstable, most of all where that element is among its competing phases. In our tests, the formation energies of CoSb, Co₂P, Zr₂Co, HfCo₂, FeGe, FeSi and Cr₃Si lay about 0.1 to 0.2 eV per atom above measured ones, but those of Pt's alloys with Cr or Fe (CrPt₃, FePt, FePt₃ and Fe₃Pt) lay about as far below.", "In our tests, without D4, r²SCAN made most magnetic metals' net moments too large, a few by over half. A weak moment can be several times too large, and even a large one may not be real.", "The dispersion term of r²SCAN+D4 can change abruptly with an atom's number of neighbours. As we scaled measured crystals' cells, this put steps of up to 9 meV per atom in the energies of some with Co. We didn't check this crystal or its elements' references for such a step. One could make its cell and energy wrong."], "caution": "Some of these results are doubtful; see the notes after them.", "values": {"volume_Å3_per_atom": 11.19, "density_g_per_cm3": 6.67, "formation_energy_eV_per_atom": -0.545, "band_gap_eV": 0.0, "magnetic_order": "ferromagnetic", "net_spin_moment_μB_per_formula_unit": 0.29, "largest_atomic_spin_moment_μB": 0.31}, "structure": {"cell": {"a": 4.988, "b": 3.247, "c": 5.526}, "sites": [["Co", "4c", -0.0009, 0.25, 0.2009], ["P", "4c", 0.1916, 0.25, 0.5809]], "relaxed_in": "r²SCAN+D4", "starting_structure": "a measured one from the Crystallography Open Database", "before_relaxation": {"space_group": "Pnma", "cell": {"a": 5.076, "b": 3.281, "c": 5.599}, "sites": [["Co", "4c", 0.005, 0.25, 0.2], ["P", "4c", 0.19, 0.25, 0.57]]}}, "measured": ["Measured at an unlisted temperature: a = 5.076 Å, b = 3.281 Å and c = 5.599 Å (Wyckoff, Crystal Structures, volume 1, 1963; COD 9008928). The relaxed volume is 4.0% smaller. In the measured cell, the relaxed fractional coordinates put every atom within 0.07 Å of its measured place."], "notes_on_the_results": {"notes": ["Relaxed CoP: space group Pnma, 8 atoms in the primitive cell, 11.19 Å³ per atom, 6.67 g/cm³", "Neighbours: Co has 6 P at 2.19 to 2.34 Å and 4 Co (2 at 2.55 and 2 at 2.75 Å) [CoP₆ octahedron, angles 72 to 105°]. P has 6 Co at 2.19 to 2.34 Å.", "Formation energy: −0.545 eV per atom, from ferromagnetic fcc Co (space group Fm-3m; r²SCAN+D4 puts this form 26 meV per atom lower than hcp Co) and black P (space group Cmce; measured enthalpies usually start from red P or else from white P, which lies higher).", "Magnetism: ferromagnetic, with a net moment of 0.29 μB per formula unit (μ₀M = 0.151 T). The moments within atomic spheres, whose radii are about 0.4 of each atom's shortest bond and so grow with it, are Co 0.31 μB. DFT often gives a metal weak moments that the real one lacks, so these may not be real.", "This is the lowest state found from 13 collinear starts. On the structure relaxed from parallel spins, rougher runs with fewer k-points give the states these energies in meV per Co, by the share of Co–Co pairs that are opposed: parallel, 0; half at 2.75 Å and all at 5.53 Å, +8.0; half at 2.75 Å and none at 5.53 Å, +10.0; no moments, +11.2. With each relaxed and with the full k-points, the best other state lies 5.9 meV per Co higher.", "Band gap (r²SCAN+D4): none, so it is a metal. The density of states at the Fermi level, averaged over about 0.1 eV, is 0.31 per eV per atom. Its spin polarisation is 53%, in favour of the majority spin."]}, "run_times": {"this_calculation": ["r²SCAN+D4 single point, 7 runs (8 atoms): from 7 s (360 k-points, light settings) to 22 s (360 k-points, spin-polarised, light settings) on 4 vCPUs, summing to 90 s.", "r²SCAN+D4 single point, 10 runs (spin-polarised): from 7 s (16 atoms, 192 k-points, light settings) to 47 s (8 atoms, 924 k-points) on 16 vCPUs (AMD EPYC), summing to 2.1 min.", "r²SCAN+D4 relaxation, 8 runs: from 10 s (8 atoms, 400 k-points, 7 steps) to 36 s (16 atoms, 240 k-points, spin-polarised, 4 steps) on 16 vCPUs (AMD EPYC), summing to 3.1 min.", "r²SCAN+D4 single point, 2 runs (8 atoms, 360 k-points, spin-polarised, light settings): 73 to 87 s each on 4 vCPUs (Intel Xeon).", "r²SCAN+D4 single point with band energies (8 atoms, 1,008 k-points, bands at 408 k-points, spin-polarised): 12 s on 16 vCPUs (AMD EPYC).", "Together these used 1.7 vCPU-hours."]}}